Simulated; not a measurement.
{"formula": "Si3As4", "space_group": "P-43m", "property": "relaxed structure and formation energy", "method": {"name": "r²SCAN", "program": "dft", "known_error": "On compounds other than oxides and halides in our tests, it missed measured formation enthalpies by 0.06 eV per atom and volumes by 1.6% on average. Its competing phases and elements may have used any of our builds. Put on one zero, their energies agreed within 0.13 meV per atom in nine of ten, but about one magnetic run in fifty ended in another state."}, "notes": ["A learned potential took the relaxation's first steps, and DFT finished it. No distortion of lower symmetry was looked for, except any that an order of spins or orbitals brings, so the crystal may be unstable against one.", "The hull is built from a list of measured and predicted phases of these elements, in the same method. Most of those were relaxed by a learned potential and then loosely by DFT, which in a few left the potential's cell as it was.", "Our list of phases has no other structure of this formula, so none was compared.", "The relaxed crystal is itself among the listed phases, one from the Materials Project."], "caution": "Some of these results are doubtful; see the notes after them.", "structure": {"cell": {"a": 5.328}, "sites": [["Si", "3c", 0, 0.5, 0.5], ["As", "4e", 0.224, 0.224, 0.224]], "relaxed_in": "r²SCAN", "before_relaxation": {"source": "a calculated one from the Materials Project", "space_group": "P-43m", "cell": {"a": 5.329}, "sites": [["Si", "3c", 0, 0.5, 0.5], ["As", "4e", 0.2238, 0.2238, 0.2238]]}}, "values": {"formation_energy_eV_per_atom": -0.051, "energy_above_hull_meV_per_atom": 68, "cohesive_energy_eV_per_atom": 3.69, "band_gap_eV": 0.68, "gap_is_direct": false, "least_direct_gap_eV": 0.78, "density_g_per_cm3": 4.22, "volume_Å3_per_atom": 21.6, "magnetic_order": "none", "dimensions_of_bonding": 3, "is_polar": false, "nearest_neighbours_Å": {"Si–As": 2.4}, "neighbours": {"Si": "4 As at 2.40 Å [SiAs₄ tetrahedron, angles 104 to 120°]", "As": "3 Si at 2.40 Å"}, "shortest_distances_of_other_pairs_Å": {"Si–Si": 3.77}, "lowest_mixture_of_other_formulas": [{"formula": "SiAs", "space_group": "Cmc2_1", "share_of_atoms": 0.571, "formation_energy_eV_per_atom": -0.124, "structure_is_by_analogy": true}, {"formula": "SiAs2", "space_group": "Pbam", "share_of_atoms": 0.429, "formation_energy_eV_per_atom": -0.113, "structure_is_from": "the Materials Project"}], "energy_above_that_mixture_meV_per_atom": 68}, "notes_on_the_results": {"notes": ["With a gap as narrow as this crystal's, r²SCAN can put the wrong valley lowest, as it does in Ge.", "Through its 4 As, Si shares corners with 8 Si (Si–As–Si 104°).", "The formation energy is relative to diamond Si and black As (not its usual form).", "No moments survive from a start with parallel spins.", "The band gap is indirect, from a point near k = (0.18, 0.18, 0) to Γ. At their nearest, the two edges' k-points lie 0.29 Å⁻¹ apart. The least direct gap lies at Γ. Here k is in the reciprocal axes of the conventional cell.", "At its size, the gap in r²SCAN is typically 20 to 40% too narrow, by our tests, and can be under half the real one."]}, "run_times": {"relaxation_and_ground_state": ["The learned potential PET-MAD, first guess at the structure, which DFT may not use (7 atoms): 12 s on 4 vCPUs (Intel Xeon).", "r²SCAN single point, 2 runs (7 atoms): 8 s (54 k-points, spin-polarised) and 9 s (256 k-points) on 4 vCPUs (Intel Xeon).", "r²SCAN relaxation (7 atoms, 128 k-points, 5 steps): 9 s on 4 vCPUs (Intel Xeon 6975P-C).", "r²SCAN single point with band energies, 3 runs (7 atoms, 128 k-points): from 4 s (bands at 7 k-points) to 9 s (bands at 49 k-points) on 4 vCPUs, summing to 20 s.", "Together these used 3.9 vCPU-minutes."]}}